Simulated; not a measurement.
{"formula": "C4H8Cl2N8Zn", "space_group": "P-1", "property": "relaxed structure and formation energy", "method": {"name": "r²SCAN+rVV10", "program": "dft", "known_error": "On molecular and organic crystals with hydrogen in our tests, none with a Hubbard U, it put 14 formation energies 0.1 eV per atom below their measured enthalpies, and made volumes 5% too small, on average. Its competing phases and elements may have used any of our builds. Put on one zero, their energies agreed within 0.13 meV per atom in nine of ten, but about one magnetic run in fifty ended in another state."}, "notes": ["The hull is built from a list of measured and predicted phases of these elements, in the same method. Most of those were relaxed by a learned potential and then loosely by DFT, which in a few left the potential's cell as it was.", "The formation energy leaves out zero-point energy, which matters with so much hydrogen, and in our tests those of compounds rich in N–H bonds lay 0.06 to 0.19 eV per atom below their measured enthalpies.", "The cohesive energy is relative to free atoms, and not to free molecules.", "An organic compound can lie far above the hull and still keep, since its bonds change only over high barriers.", "The groups are judged by their atoms' distances, and leave out bonds to metals.", "A label such as C1 counts that element's sites, in the structure's order.", "The formation energy is relative to hcp Zn, graphite, N₂ molecules, H₂ molecules and Cl₂ molecules.", "Another structure of this formula may hold other molecules, as an isomer does, and then isn't a form of the same compound.", "In a crystal of molecules, the gap in r²SCAN+rVV10 was typically 35 to 45% narrower than by G₀W₀ in our tests."], "structure": {"cell": {"a": 5.052, "b": 8.684, "c": 12.185, "alpha": 88.68, "beta": 86.1, "gamma": 86.34}, "sites": [["Zn", "2i", 0.0278, 0.2578, 0.266], ["C", "2i", 0.198, 0.7715, 0.0469], ["C", "2i", 0.3095, 0.028, 0.7018], ["C", "2i", 0.3882, 0.8026, 0.3671], ["C", "2i", 0.4841, 0.1756, 0.0898], ["N", "2i", 0.0358, 0.1824, 0.9049], ["N", "2i", 0.1929, 0.9158, 0.7076], ["N", "2i", 0.264, 0.901, 0.4383], ["N", "2i", 0.2936, 0.1998, 0.1482], ["N", "2i", 0.306, 0.8664, 0.9699], ["N", "2i", 0.3132, 0.635, 0.0751], ["N", "2i", 0.317, 0.6581, 0.3652], ["N", "2i", 0.4155, 0.1572, 0.706], ["H", "2i", 0.1256, 0.8619, 0.4946], ["H", "2i", 0.1197, 0.2424, 0.8409], ["H", "2i", 0.1231, 0.0788, 0.9277], ["H", "2i", 0.1779, 0.6202, 0.4211], ["H", "2i", 0.2206, 0.5697, 0.1341], ["H", "2i", 0.2955, 0.0152, 0.4335], ["H", "2i", 0.4446, 0.5793, 0.3262], ["H", "2i", 0.4913, 0.3895, 0.9432], ["Cl", "2i", 0.2044, 0.2932, 0.4291], ["Cl", "2i", 0.1969, 0.5265, 0.7901]], "relaxed_in": "r²SCAN+rVV10", "before_relaxation": {"source": "a calculated one from the Open Quantum Materials Database", "space_group": "P-1", "cell": {"a": 5.044, "b": 8.645, "c": 12.163, "alpha": 88.02, "beta": 86.08, "gamma": 85.26}, "sites": [["Zn", "2i", 0.0241, 0.2591, 0.2674], ["C", "2i", 0.1925, 0.7742, 0.0414], ["C", "2i", 0.2952, 0.0332, 0.6975], ["C", "2i", 0.411, 0.7918, 0.369], ["C", "2i", 0.4849, 0.1659, 0.0929], ["N", "2i", 0.0424, 0.1805, 0.9089], ["N", "2i", 0.1982, 0.9135, 0.7025], ["N", "2i", 0.2682, 0.8934, 0.4342], ["N", "2i", 0.2917, 0.1889, 0.152], ["N", "2i", 0.3036, 0.8746, 0.9678], ["N", "2i", 0.3093, 0.633, 0.0645], ["N", "2i", 0.3535, 0.6443, 0.3697], ["N", "2i", 0.3834, 0.1676, 0.7002], ["H", "2i", 0.1205, 0.8547, 0.4877], ["H", "2i", 0.1278, 0.2464, 0.847], ["H", "2i", 0.1323, 0.0727, 0.9291], ["H", "2i", 0.2051, 0.6043, 0.4213], ["H", "2i", 0.2149, 0.5606, 0.1195], ["H", "2i", 0.2955, 0.0092, 0.4277], ["H", "2i", 0.4846, 0.567, 0.3278], ["H", "2i", 0.495, 0.3929, 0.9578], ["Cl", "2i", 0.1884, 0.2959, 0.4326], ["Cl", "2i", 0.1938, 0.5244, 0.7995]]}}, "values": {"formation_energy_eV_per_atom": -0.326, "energy_above_hull_meV_per_atom": 101, "cohesive_energy_eV_per_atom": 4.33, "band_gap_eV": 4.88, "gap_is_direct": false, "least_direct_gap_eV": 4.99, "density_g_per_cm3": 1.9, "volume_Å3_per_atom": 11.57, "magnetic_order": "none", "covalent_groups_of_non_metals_per_formula_unit": {"C2H4N4": 2}, "dimensions_of_bonding": 0, "is_polar": false, "nearest_neighbours_Å": {"N–H": 1.01, "C–N": 1.17, "Zn–N": 1.94, "Zn–Cl": 2.25}, "neighbours": {"Zn": "2 N at 1.94 and 1.95 Å (107° apart) and 2 Cl at 2.25 and 2.27 Å [ZnN₂Cl₂ tetrahedron, angles 105 to 114°]", "C1 and C3": "3 N at 1.33 to 1.35 Å", "C2 and C4": "2 N at 1.17 to 1.28 Å (172 to 174° apart)", "N1, N3, N6 and N7": "2 H at 1.01 to 1.02 Å (118 to 120° apart) and 1 C at 1.33 to 1.34 Å", "N2 and N4": "1 C at 1.17 Å and 1 Zn at 1.94 to 1.95 Å (C–N–Zn 168 to 172°)", "N5 and N8": "2 C at 1.28 to 1.35 Å (122° apart)", "H1, H5, H6 and H7": "1 N at 1.01 Å, facing 1 Cl at 2.34 to 2.43 Å (N–H···Cl 147 to 160°)", "H2 and H3": "1 N at 1.01 to 1.02 Å, facing 1 N at 2.08 to 2.25 Å (N–H···N 129 to 178°)", "H4 and H8": "1 N at 1.01 Å, facing 1 Cl at 2.65 to 2.68 Å (N–H···Cl 119 to 145°)", "Cl1 and Cl2": "1 Zn at 2.25 to 2.27 Å"}, "lowest_mixture_of_other_formulas": [{"formula": "Zn(NH3)2Cl2", "space_group": "Ima2", "share_of_atoms": 0.478, "formation_energy_eV_per_atom": -0.771, "structure_is_by_analogy": true}, {"formula": "C3H6N6", "space_group": "P2_1/c", "share_of_atoms": 0.217, "formation_energy_eV_per_atom": -0.23}, {"formula": "N2", "space_group": "P4_2/mnm", "share_of_atoms": 0.174, "formation_energy_eV_per_atom": -0.047, "structure_is_from": "the Materials Project"}, {"formula": "C", "share_of_atoms": 0.13}], "energy_above_that_mixture_meV_per_atom": 101}, "measured": ["Measured: volume 12.40 Å³/atom (diffraction)."], "notes_on_the_results": {"notes": ["DFT reaches this structure both by itself and after a learned potential has taken the relaxation's first steps. No distortion of lower symmetry was looked for, except any that an order of spins or orbitals brings, so the crystal may be unstable against one.", "The strongest bonds, judged by their lengths, form separate ZnC₄N₈H₈Cl₂ groups, and the shortest contact between those is N–H at 2.08 Å. Between atoms other than H it is N–N at 2.99 Å.", "Another structure of this formula, in space group P2_1/c, lies 2 meV per atom below the crystal, which counts as a tie, and its volume is about 2% smaller.", "The relaxed crystal is itself among the listed phases, and the Materials Project or the COD lists a sample in its space group.", "No moments survive from a start with parallel spins.", "The band gap is indirect, from the zone-boundary point k = (0, 0.5, 0) to the zone-boundary point k = (0.5, 0.5, 0). The least direct gap lies at a point near k = (0.47, 0.5, 0.11). Here k is in the reciprocal axes of the conventional cell."]}, "run_times": {"relaxation_and_ground_state": ["The learned potential PET-MAD, first guess at the structure, which DFT may not use (46 atoms): 26 s on 4 vCPUs (AMD EPYC).", "r²SCAN+rVV10 single point, 2 runs (46 atoms, 20 k-points, spin-polarised): 12 to 16 s each on 16 vCPUs (Intel Xeon).", "r²SCAN+rVV10 relaxation, 4 runs (46 atoms): from 15 s (20 k-points, 2 steps) to 36 s (20 k-points, 11 steps) on 16 vCPUs (Intel Xeon), summing to 1.8 min.", "r²SCAN+rVV10 single point with band energies, 3 runs (46 atoms, 20 k-points): from 15 s (bands at 30 k-points) to 50 s (bands at 99 k-points) on 16 vCPUs (Intel Xeon), summing to 81 s.", "Together these used 60 vCPU-minutes."]}}